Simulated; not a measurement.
{"formula": "Ge2TeSe", "space_group": "Pmc2_1", "property": "Raman spectrum", "method": {"name": "harmonic modes at Γ, from force constants by displacements in r²SCAN+rVV10, and Born charges and Raman tensors by perturbation theory in r²SCAN, with Placzek's formula for a powder's areas at 532 nm and 300 K, off resonance", "program": "The DFT code, with our own scripts for the modes, their symmetries and their areas", "known_error": "In our tests on 40 insulators, half of 110 measured Raman lines were met within 1.4%, and nine in ten within 7%."}, "notes": ["Strongest means of largest area. Widths aren't calculated, and a narrow line may stand taller.", "Only a few kinds of bond are examined in naming a mode's motion, so it may also stretch others.", "Polar modes are given at their transverse frequencies, with only the Raman area that is scattered within about 15 cm⁻¹ of those. Their longitudinal and oblique waves scatter at other frequencies, and are left out of the lines, the total and the shares.", "Stability away from Γ wasn't calculated.", "The values leave out spin–orbit coupling."], "caution": "Some of these results are doubtful; see the notes after them.", "values": {"lines_allowed_by_symmetry": 21, "strongest_line_cm-1": null, "strongest_line_percent_of_area": null, "strongest_line_efficiency_1e-9_per_cm_per_sr": null, "total_efficiency_1e-9_per_cm_per_sr": null, "lines": [{"frequency_cm-1": 22, "symmetry": "A1", "area_percent_of_strongest": null, "kinetic_energy_and_motion": "Ge 60%, Se 29%"}, {"frequency_cm-1": 30, "symmetry": "A2", "area_percent_of_strongest": null, "kinetic_energy_and_motion": "Ge 44%, Se 31%, Te 25%"}, {"frequency_cm-1": 40, "symmetry": "A2", "area_percent_of_strongest": null, "kinetic_energy_and_motion": "Ge 49%, Te 40%"}, {"frequency_cm-1": 43, "symmetry": "A1", "area_percent_of_strongest": null, "kinetic_energy_and_motion": "Te 73%, Ge 19%"}, {"frequency_cm-1": 46, "symmetry": "B2", "area_percent_of_strongest": null, "kinetic_energy_and_motion": "Ge 63%, Te 29%"}, {"frequency_cm-1": 55, "symmetry": "B1", "area_percent_of_strongest": null, "kinetic_energy_and_motion": "Ge 74%, Te 19%"}, {"frequency_cm-1": 60, "symmetry": "B2", "area_percent_of_strongest": null, "kinetic_energy_and_motion": "Ge 44%, Te 29%, Se 27%"}, {"frequency_cm-1": 73, "symmetry": "A1", "area_percent_of_strongest": null, "kinetic_energy_and_motion": "Ge 68%, Se 17%, Te 16%"}, {"frequency_cm-1": 78, "symmetry": "B1", "area_percent_of_strongest": null, "kinetic_energy_and_motion": "Te 44%, Ge 44%"}, {"frequency_cm-1": 81, "symmetry": "B2", "area_percent_of_strongest": null, "kinetic_energy_and_motion": "Ge 47%, Se 38%"}, {"frequency_cm-1": 93, "symmetry": "A2", "area_percent_of_strongest": null, "kinetic_energy_and_motion": "Ge 67%, Te 33%"}, {"frequency_cm-1": 94, "symmetry": "B1", "area_percent_of_strongest": null, "kinetic_energy_and_motion": "Se 58%, Ge 41%; stretches Ge–Se"}, {"frequency_cm-1": 94, "symmetry": "B2", "area_percent_of_strongest": null, "kinetic_energy_and_motion": "Te 69%, Ge 27%"}, {"frequency_cm-1": 95, "symmetry": "A1", "area_percent_of_strongest": null, "kinetic_energy_and_motion": "Te 41%, Ge 36%, Se 23%"}, {"frequency_cm-1": 101, "symmetry": "A2", "area_percent_of_strongest": null, "kinetic_energy_and_motion": "Se 59%, Ge 40%; stretches Ge–Se"}, {"frequency_cm-1": 123, "symmetry": "A1", "area_percent_of_strongest": null, "kinetic_energy_and_motion": "Ge 77%, Te 19%"}, {"frequency_cm-1": 152, "symmetry": "B2", "area_percent_of_strongest": null, "kinetic_energy_and_motion": "Se 51%, Ge 49%; stretches Ge–Se"}, {"frequency_cm-1": 156, "symmetry": "A1", "area_percent_of_strongest": null, "kinetic_energy_and_motion": "Se 48%, Ge 48%; stretches Ge–Se"}, {"frequency_cm-1": 172, "symmetry": "B2", "area_percent_of_strongest": null, "kinetic_energy_and_motion": "Ge 77%, Te 22%"}, {"frequency_cm-1": 181, "symmetry": "A1", "area_percent_of_strongest": null, "kinetic_energy_and_motion": "Ge 51%, Se 48%; stretches Ge–Se"}, {"frequency_cm-1": 205, "symmetry": "B2", "area_percent_of_strongest": null, "kinetic_energy_and_motion": "Ge 51%, Se 49%; stretches Ge–Se"}], "optical_modes_by_where_symmetry_allows_them": {"Raman": "4A2", "Raman and infrared": "7A1 + 3B1 + 7B2"}, "mean_electronic_permittivity": 37.27}, "structure": {"cell": {"a": 4.072, "b": 4.213, "c": 11.829}, "sites": [["Ge", "2a", 0, 0.0604, 0], ["Ge", "2b", 0.5, 0.4622, 0.2355], ["Te", "2a", 0, 0.0589, 0.7636], ["Se", "2b", 0.5, 0.4644, 0.0196]], "relaxed_in": "r²SCAN+rVV10", "starting_structure": "a calculated one from the Alexandria database"}, "ground_state": {"method": "r²SCAN+rVV10", "program": "dft", "energy_above_hull_meV_per_atom": 66, "magnetic_order": "none"}, "notes_on_the_results": {"notes": ["In r²SCAN+rVV10 the least direct gap is only 0.37 eV, under our limit of 0.7 eV, below which a response of third order depends strongly on the gap, and may not be converged. So the lines' areas are unsettled, and nothing that rests on them counts as a value.", "Its lines under 50 cm⁻¹ aren't counted among the strongest, in the shares or in the efficiencies. They lie close to the laser's own line, and their areas go nearly as the inverse square of an unsure frequency. As calculated, and in percent of the strongest line above 50 cm⁻¹, those areas are 446 at 22, 5 at 30, 109 at 40, 183 at 43 and 14 at 46 cm⁻¹.", "By the unsettled areas, the line of largest area above 50 cm⁻¹, at 73 cm⁻¹ and of symmetry A1, has an efficiency of 869602 × 10⁻⁹ per cm and steradian, and 21% of the area of all the transverse lines above 50 cm⁻¹. Together, they have 4048119 × 10⁻⁹ per cm and steradian.", "The line at 123 cm⁻¹ is 95% as strong as the strongest, so a small error could make them change places.", "In the vibration at 73 cm⁻¹, with the largest move of an atom taken as 0.1 Å, the first-order changes of length include −0.09 to +0.10 Å for Ge–Te (2.80 to 3.16 Å long, and changing most at 2.89).", "With a least direct gap of only 0.37 eV in r²SCAN+rVV10, the Raman strengths are rough, and in our test a gap of 1.2 eV gave ZnO the wrong strongest line. They grow fast as a gap narrows, so any error in the gap shows in them, and a laser of 2.33 eV that is near the real gap, or above it, gives other strengths, by resonance.", "The remaining notes are on the crystal's structure and ground state.", "In r²SCAN+rVV10, a gap as narrow as this crystal's is often half the real one, or less."]}, "run_times": {"this_property": ["r²SCAN+rVV10 finite-difference Γ-point phonons with their ground state, 2 runs (8 atoms): 95 s (196 k-points) and 6.0 min (792 k-points) on 16 vCPUs (AMD EPYC).", "r²SCAN DFPT permittivity and Born charges with their ground state (8 atoms, 196 k-points, 2,166-point k-mesh for the density and further k-points of its own for the field's response): 2.2 min on 16 vCPUs (AMD EPYC).", "r²SCAN DFPT Raman tensors and χ⁽²⁾ with their ground state (8 atoms, 72 k-points, 2,940-point k-mesh for the density and further k-points of its own for the field's response): 98 min on 16 vCPUs (AMD EPYC).", "Together these used 29 vCPU-hours."]}}